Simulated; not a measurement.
{"film": "amorphous In–Zn oxide (In:Zn = 1:3)", "defect": "one H in an oxygen vacancy", "method": "Plane-wave PAW DFT in VASP 6.6.1, with the potentials In_d, Ga_d_GW, Zn, O and H, at 450 eV, in a periodic amorphous cell of about 72 metal atoms, made self-consistent at the one k-point (¼, ¼, ¼). Each run begins with a rough one in PBEsol, which in a charged cell gives a BRMIX warning, as it starts from neutral atoms. Every run is a single point at a structure that r²SCAN relaxed in our DFT code, in a cell that a learned potential had quenched. A defect's structure is a minimum from a search about one site. It needn't be the lowest there, nor its charge the stable one. The cell has one defect for about 100 O, and a uniform background cancels any charge. Its O are matched to the perfect film's by the least movement, which also names any vacant site, and a distance from the defect is from the nearest of that site and its H. r²SCAN and LAK are meta-GGAs, and HSE06 is a screened hybrid. A shift is a core electron's binding energy, as XPS sees it, less its element's mean in the perfect cell. An initial-state shift has no hole, and is that of the depth of r²SCAN's 1s level, for the metals too. A shift with the hole comes from the cost in total energy of taking an electron from one atom's O 1s, In 3d, Ga 2p or Zn 2p shell and out of the cell, while the valence electrons relax, without spin, and the atoms and the other core electrons are held. That cost less the 1s level's depth is set against its mean over eight O, or two atoms of that metal, drawn at random from the perfect cell, and the difference is added to the initial-state shift. A defect's cell is aligned with the perfect one on the levels of the half of the atoms that lie furthest from the defect. The atoms described are any hydroxyl's O, the nearest metal to any H on metal and, where electrons are trapped, the nearby metal or pair of metals whose spheres gain most s electrons in r²SCAN. Beside an H, those must also match the metals that hold the electrons in our DFT code. If that leaves no O or no metal, the most changed one is added, which is that within 4 Å whose 1s level the defect moves most, up or down. In, Ga and Zn count as bonded to O within 2.65, 2.35 and 2.5 Å, and to H within 2.45, 2.2 and 2.25, and H to O within 1.3.", "film's_making": "The film is modelled by 7 cubic, periodic and stoichiometric cells of 153 atoms, with no surface and no hydrogen of their own. A learned potential cooled each from a melt, at 30 K/ps from 1,900 to 700 K, at no pressure. Most compositions were cooled more slowly, but those like this one then tend to crystallise. 3 more of this film's cells were dropped for beginning to crystallise. r²SCAN relaxed the cells to zero pressure, though a cube keeps a shear stress of about 1 GPa, and aged them: it put a vacancy (neutral, and +2) or a proton at each O, or a hydride beside each metal atom, relaxed, undid that and relaxed again, and kept any form that was over 0.04 eV lower with no O–O or metal–metal bond. A wider search can still find lower ones. A sputtered or ALD film isn't made so, and its structure may differ.", "known_errors": "An initial-state shift can have the wrong sign beside a defect: in our first 450 or so defects, r²SCAN's hole added 0.4 to 1.0 eV at a hydroxyl, and took 0.3 to 1.0 eV from a metal with trapped electrons, 0.2 ± 0.1 from a hydride's metal and 0.1 ± 0.2 from an O beside a vacancy. Beside a charged defect that was alone, with no free carriers, the shifts would be roughly 0.2 eV higher for each positive charge and lower for each negative one, which can be 100% of them, and that isn't added. The few drawn atoms leave the zero of the shifts with a hole unsure by about 0.04 eV, or 8% of a shift of 0.5 eV. In five defects' cells, a cutoff of 600 eV or four k-points moved r²SCAN's shifts by at most 0.01 eV, or 2% of their mean size. Between gases, such shifts were within about 5% of those of PySCF with all electrons, though each metal had only two or three gases. No larger cell was tried, and no second code has repeated a film.", "lab_check": "Against hydroxyls' measured O 1s shifts in eight crystalline hydroxides and oxyhydroxides, r²SCAN's were 14% (0.16 eV) off on average, mostly too small, which passes our bar of 25%. LAK's and HSE06's were 12% off. In amorphous InGaZnO₄, ZnGa₂O₄ and ZnAl₂O₄, seven separations of O 1s from a metal's line, less the same in that metal's own oxide, were 92% (0.23 eV) off in r²SCAN, which misses that bar, though the sources themselves scatter by 0.1 to 0.3 eV. The shifts of metal–metal bonds in GaSe and InSe had the right sign and were 33% too small, but are too few for a test. No shift at a vacancy or a hydride was checked.", "series": "XPS shifts: single H atoms in oxygen vacancies in amorphous In–Zn oxide (In:Zn = 1:3)", "cell": {"name": "cell 6, site 74", "atoms_with_no_defect": "In18 Zn54 O81", "side_Å": 12.46, "film's_density_g/cm³": 6.03}, "charge": "−1", "hydrogen_is": "H on metal", "metals_about_the_vacant_site_in_the_perfect_film": "In2Zn2", "atoms_within_4_Å_of_the_defect_or_described_below,_by_their_numbers_in_this_cell,_xyz_in_Å": "the vacant site: -0.12 -0.63 0.79; H 152: 0.00 0.00 0.00; Zn 68: 1.56 0.14 -0.19; In 12: -2.27 -0.94 1.16; In 9: 0.58 -2.86 0.77; O 138: 2.26 -1.42 1.01; O 92: -1.53 -2.90 0.82; O 123: -2.38 -0.73 -1.01; Zn 48: -2.05 1.05 -1.59; Zn 45: -1.27 -0.20 3.36; Zn 51: 1.87 -1.21 2.93; O 84: 2.14 0.28 -2.07; Zn 65: -1.22 -2.13 -1.80; O 127: 0.65 -2.82 2.96; O 78: 2.71 1.73 0.14; O 150: 0.47 -3.16 -1.31; Zn 34: 0.64 0.26 -3.30; O 128: -0.62 1.61 -2.90; O 133: 0.59 -0.19 4.08; Zn 21: 1.62 3.13 0.85; O 144: -0.35 -1.39 -3.41; O 105: -2.20 2.91 -1.03; Zn 63: -0.09 3.28 -2.12; O 104: -1.53 1.69 3.63", "about_this_form": ["In r²SCAN this form's highest filled level lies over the conduction edge or within 0.3 eV of it, so in a larger cell the band may take its electrons.", "Its H is bonded as at charge +1, and metals nearby trap the two further electrons. Except in Ga-rich films with no In, such forms nearly always lie over their site's form at +1 in HSE06, even with the Fermi level at the conduction edge."], "atoms": [{"line": "O 1s of atom 92", "is": "the most changed O within 4 Å", "neighbours_(and_how_many_O_each_metal_has)": "In at 2.11 Å (5 O), In at 2.12 Å (6 O), In at 2.13 Å (3 O)", "from_the_defect_Å": 2.67, "in_the_perfect_film": "In at 2.11 Å (5 O), In at 2.17 Å (6 O), In at 2.34 Å (6 O), In at 2.51 Å (6 O)", "moved_from_there_Å": 0.71, "initial-state_shift_in_r²SCAN_eV": -0.14, "of_which_the_change_from_the_perfect_film_eV": -0.49, "shift_with_the_hole_eV": {"r²SCAN": -0.28, "LAK": -0.27, "HSE06": -0.28}}, {"line": "Zn 2p of atom 68", "is": "the nearest metal to an H on metal", "neighbours": "O at 1.98, 1.99 and 2.08 Å; H at 1.58 Å; nearest metal Zn at 3.00 Å", "from_the_defect_Å": 1.58, "in_the_perfect_film": "O at 1.96, 2.00, 2.01 and 2.04 Å; nearest metal Zn at 3.03 Å", "moved_from_there_Å": 0.25, "initial-state_shift_in_r²SCAN_eV": 0.4, "of_which_the_change_from_the_perfect_film_eV": 0.14, "shift_with_the_hole_eV": {"r²SCAN": 0.04, "LAK": 0.02, "HSE06": 0.03}}, {"line": "In 3d of atom 12", "is": "a metal with a share of the trapped electrons", "neighbours": "O at 2.13, 2.16 and 2.18 Å; nearest metal Zn at 2.53 Å", "from_the_defect_Å": 2.2, "in_the_perfect_film": "O at 2.10, 2.11, 2.12, 2.13 and 2.24 Å; nearest metal Zn at 2.89 Å", "moved_from_there_Å": 0.14, "s_electrons_gained_in_r²SCAN": 0.21, "initial-state_shift_in_r²SCAN_eV": 0.03, "of_which_the_change_from_the_perfect_film_eV": -0.07, "shift_with_the_hole_eV": {"r²SCAN": -0.41, "LAK": -0.44, "HSE06": -0.44}}, {"line": "Zn 2p of atom 45", "is": "a metal with a share of the trapped electrons", "neighbours": "O at 1.93, 2.00 and 2.20 Å; nearest metal In at 2.53 Å", "from_the_defect_Å": 2.84, "in_the_perfect_film": "O at 1.94, 1.94, 1.98 and 1.99 Å; nearest metal Zn at 2.67 Å", "moved_from_there_Å": 1.48, "s_electrons_gained_in_r²SCAN": 0.05, "initial-state_shift_in_r²SCAN_eV": 0.78, "of_which_the_change_from_the_perfect_film_eV": 0.7, "shift_with_the_hole_eV": {"r²SCAN": 0.21, "LAK": 0.16, "HSE06": 0.2}}], "other_atoms_within_4_Å": {"columns": "the atom (and its neighbours), its distance from the defect in Å, its initial-state shift in r²SCAN, and the change in that from the perfect film, in eV", "rows": ["In 9 (5 O, was 6 O) 2.34 0.31 0.10", "O 138 (InZn3) 2.52 0.51 0.32", "O 123 (InZn3) 2.69 0.37 -0.15", "Zn 48 (4 O) 2.80 0.05 0.12", "Zn 51 (4 O) 2.97 0.45 0.10", "O 84 (InZn3) 2.99 -0.14 -0.15", "Zn 65 (4 O) 3.04 0.14 -0.02", "O 127 (InZn3) 3.17 0.30 0.13", "O 78 (Zn4) 3.22 0.16 0.05", "O 150 (In2Zn2) 3.35 0.07 -0.09", "Zn 34 (4 O) 3.37 -0.14 0.10", "O 128 (Zn4) 3.37 0.11 0.12", "O 133 (Zn4) 3.39 0.23 0.15", "Zn 21 (4 O) 3.63 -0.18 0.00", "O 144 (Zn4) 3.70 0.00 0.04", "O 105 (InZn3) 3.79 -0.57 -0.02", "Zn 63 (5 O) 3.91 0.02 -0.15", "O 104 (Zn4, was InZn3) 3.93 -0.02 -0.29"]}, "initial-state_shifts_in_r²SCAN_of_the_cell's_80_O": {"mean_change_from_the_perfect_film_of_the_12_within_4_Å_eV": -0.03, "greatest_eV": {"here": 0.8, "at_the_same_sites_in_the_perfect_film": 0.81}, "number_over_+0.8_eV": {"here": 1, "at_the_same_sites_in_the_perfect_film": 1}}, "rough_addition_to_the_shifts_beside_the_defect_if_it_were_alone,_with_no_background_or_free_carriers,_as_a_point_charge_in_the_film's_calculated_static_permittivity_eV": -0.2, "mean_seconds_for_one_hole_on_16_vCPUs,_with_the_last_two_starting_from_r²SCAN's_orbitals": {"the start in PBEsol": 207, "r²SCAN": 329, "LAK": 461, "HSE06": 1810}, "run_times": ["r²SCAN ground state, with core levels and field gradients, in VASP, 2 runs (153 atoms): 536 to 551 s each on 16 vCPUs (Intel Xeon).", "single points with a core hole in r²SCAN, then LAK, then HSE06, in VASP, 4 runs (153 atoms): 2,594 to 3,008 s each on 16 vCPUs (AMD EPYC, Intel Xeon).", "LAK ground state, with core levels and field gradients, in VASP (153 atoms): 577 s on 16 vCPUs (AMD EPYC).", "HSE06 ground state, with core levels and field gradients, in VASP (153 atoms): 1,723 s on 16 vCPUs (AMD EPYC)."]}